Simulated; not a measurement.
{"formula": "LaRuGe", "space_group": "P4/nmm", "property": "orbital make-up of the electronic states", "method": {"name": "r²SCAN, with Löwdin's projections of the states", "program": "our DFT code", "known_error": "In our tests on 61 crystals, our DFT code and VASP agreed within 0.05 eV on a centre and 1 point on a share nine times in ten, but another choice of orbitals often changes a share by 10 to 60% of itself, and typically moves a centre by 0.1 eV, or by 0.3 for an early metal's d and 0.7 for a metal's p."}, "notes": ["Our DFT code projects the states on free atoms' orbitals, made orthogonal by Löwdin's method, and our own script averages over energy, so counts and shares are approximate.", "A shell's centre is the mean energy of the middle 80% of its filled states, over all its element's atoms, and its marks are the means around their 10% and 90% points. Its count includes its share of the bonds, so a formally empty shell has one too.", "Energies are from the Fermi level, and states are counted down to −12 eV, or −17 for La 5d, Ge 4s and Ge 4p. A shell may have gaps between its marks, so its centre is a mean and needn't be a level. Weight in a distant band can pull a mark far out, and the centre too.", "Densities of states are of both spins, and are converged to about 5%, except beside narrow peaks and in dips. Those at the Fermi level are averaged over about 0.1 eV, so beside a steep edge they take in its tail.", "The rest of the states lies in shells that aren't named, such as most elements' outer s, or in no orbital, as between the atoms. Most metals' empty p shells aren't projected on, so their neighbours' counts and shares take in part of that weight.", "The d shell of La is wide enough to take in part of the neighbours' states, so its weight in the filled states and at the Fermi level can be too high.", "The f shell of La is empty in the free atom, so its count is mixed in from other states, and its weight in the filled states and at the Fermi level depends much on the projection."], "values": {"filled_shells": {"La 5d": {"electrons_per_atom": 2.2, "centre_eV": -2.06, "lower_mark_eV": -6.4, "upper_mark_eV": -0.2}, "La 4f": {"electrons_per_atom": 0.2, "centre_eV": -1.79, "lower_mark_eV": -4.4, "upper_mark_eV": -0.3}, "Ru 4d": {"electrons_per_atom": 7.4, "centre_eV": -2.3, "lower_mark_eV": -4.4, "upper_mark_eV": -0.9}, "Ge 4s": {"electrons_per_atom": 1.3, "centre_eV": -9.0, "lower_mark_eV": -9.5, "upper_mark_eV": -5.8}, "Ge 4p": {"electrons_per_atom": 2.8, "centre_eV": -3.0, "lower_mark_eV": -4.5, "upper_mark_eV": -0.9}}, "states_at_the_fermi_level_per_eV_per_atom": 0.81, "mean_states_per_eV_per_atom_in_ranges_from_the_fermi_level": {"−1.5 to 0 eV": 0.91, "−0.3 to 0 eV": 0.8, "0 to 0.3 eV": 0.68, "0 to 1.5 eV": 0.68}, "shares_at_the_fermi_level_percent": {"La 5d": 49, "Ru 4d": 25, "Ge 4p": 14, "La 4f": 4, "the rest": 8}, "states_at_the_fermi_level_per_eV_per_atom_of_its_element": {"La 5d": 1.18, "La 4f": 0.088, "Ru 4d": 0.61, "Ge 4s": 0.01, "Ge 4p": 0.34}}, "structure": {"origin_choice": 2, "cell": {"a": 4.338, "c": 7.077}, "sites": [["La", "2c", 0.25, 0.25, 0.3073], ["Ru", "2a", 0.75, 0.25, 0], ["Ge", "2c", 0.25, 0.25, 0.8193]], "relaxed_in": "r²SCAN", "starting_structure": "a calculated one from the Materials Project"}, "ground_state": {"method": "r²SCAN", "program": "our DFT code", "energy_above_hull_meV_per_atom": 0, "magnetic_order": "none"}, "notes_on_the_results": {"notes": ["Within 1.5 eV of the Fermi level the density of states, per eV and atom and averaged over about 0.1 eV, is highest (1.56) at −1.25 eV. It stays above half of that from −2.38 to −0.93 eV. Within 1.5 eV of the Fermi level it is lowest (0.27) at +0.40 eV."]}, "run_times": {"this_property": ["Our DFT code, r²SCAN single point with density of states (6 atoms, 320 k-points, 2,250-point k-mesh for the density of states): 19 s on 4 vCPUs (AMD EPYC)."]}}